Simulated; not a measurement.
{"formula": "BaAu2BiSb", "space_group": "P4/nmm", "property": "relaxed structure and formation energy", "method": {"name": "r²SCAN+rVV10", "program": "our DFT code"}, "notes": ["A learned potential took the relaxation's first steps, and DFT finished it. No distortion of lower symmetry was looked for, except any that an order of spins or orbitals brings, so the crystal may be unstable against one.", "The values with spin–orbit coupling rest on a further run, with no atom moved. All the others leave it out. In our tests on six compounds, our DFT code and VASP differed by 0.01 eV per atom on average in the coupling's effect on the formation energy.", "The hull is built from a list of measured and predicted phases of these elements, in the same method. Most of those were relaxed by a learned potential and then loosely by DFT, which in a few left the potential's cell as it was.", "In our tests the cohesive energies of 22 transition metals missed by 0.4 eV per atom on average, and a compound carries its elements' errors in proportion.", "Without spin–orbit coupling, which lowers free atoms of Tl, Pb, Bi and Po, the cohesive energy is too high.", "The states at the Fermi level are averaged over about 0.1 eV.", "A label such as Au1 counts that element's sites, in the structure's order.", "The formation energy is relative to bcc Ba, fcc Au, rhombohedral Bi and rhombohedral Sb."], "structure": {"origin_choice": 2, "cell": {"a": 4.908, "c": 11.358}, "sites": [["Ba", "2c", 0.25, 0.25, 0.2299], ["Au", "2a", 0.75, 0.25, 0], ["Au", "2c", 0.25, 0.25, 0.644], ["Bi", "2b", 0.75, 0.25, 0.5], ["Sb", "2c", 0.25, 0.25, 0.8785]], "relaxed_in": "r²SCAN+rVV10", "before_relaxation": {"source": "a calculated one from the Open Quantum Materials Database", "space_group": "P4/nmm", "origin_choice": 2, "cell": {"a": 4.924, "c": 11.704}, "sites": [["Ba", "2c", 0.25, 0.25, 0.2314], ["Au", "2a", 0.75, 0.25, 0], ["Au", "2c", 0.25, 0.25, 0.6477], ["Bi", "2b", 0.75, 0.25, 0.5], ["Sb", "2c", 0.25, 0.25, 0.8775]]}}, "values": {"formation_energy_eV_per_atom": -0.641, "energy_above_hull_meV_per_atom": 5, "cohesive_energy_eV_per_atom": 3.68, "band_gap_eV": 0.0, "states_at_fermi_level_per_eV_per_atom": 0.39, "unenhanced_sommerfeld_coefficient_mJ_per_K2_per_mol_of_atoms": 0.91, "density_g_per_cm3": 10.46, "volume_Å3_per_atom": 27.36, "magnetic_order": "none", "formation_energy_with_spin_orbit_eV_per_atom": -0.63, "band_gap_with_spin_orbit_eV": 0.0, "states_at_fermi_level_with_spin_orbit_per_eV_per_atom": 0.41, "dimensions_of_bonding": 3, "is_polar": false, "nearest_neighbours_Å": {"Au–Sb": 2.66, "Au–Bi": 2.95, "Ba–Au": 3.58}, "neighbours": {"Ba": "8 Au (4 at 3.58 and 4 at 3.75 Å), 4 Sb at 3.68 Å and 4 Bi at 3.93 Å [1 more Sb at 3.99 Å]", "Au1": "4 Sb at 2.82 Å, 4 Au at 3.47 Å and 4 Ba at 3.58 Å", "Au2": "1 Sb at 2.66 Å, 4 Bi at 2.95 Å and 4 Ba at 3.75 Å", "Bi": "4 Au at 2.95 Å, 4 Bi at 3.47 Å and 4 Ba at 3.93 Å [distorted cuboctahedron]", "Sb": "5 Au (1 at 2.66 and 4 at 2.82 Å) and 4 Ba at 3.68 Å [1 more Ba at 3.99 Å]"}, "lowest_mixture_of_other_formulas": [{"formula": "BaAuSb", "space_group": "P6_3/mmc", "share_of_atoms": 0.6, "formation_energy_eV_per_atom": -1.061, "structure_is_from": "the Materials Project"}, {"formula": "AuBi", "space_group": "P6_3/mmc", "share_of_atoms": 0.4, "formation_energy_eV_per_atom": -0.004, "structure_is_from": "Alexandria"}], "energy_above_that_mixture_meV_per_atom": -3}, "notes_on_the_results": {"notes": ["The crystal lies 5 meV per atom above another structure of this formula, one from OQMD in space group P2_1/m. That structure has a formation energy of −0.646 eV per atom and 27.2 Å³ per atom, and is listed with 10 atoms in its primitive cell. On its own mesh of k-points, that structure's gap is zero in r²SCAN+rVV10.", "No lower state came from starting with parallel spins."], "on_the_method": {"known_error": "On compounds with a large volume per atom in our tests, it missed measured formation enthalpies by 0.06 eV per atom and volumes by 1.7% on average. Its competing phases and elements may have used any of our builds. Put on one zero, their energies agreed within 0.13 meV per atom in nine of ten, but about one magnetic run in fifty ended in another state."}}, "run_times": {"relaxation_and_ground_state": ["The learned potential PET-MAD, first guess at the structure, which DFT may not use (10 atoms): 12 s on 4 vCPUs (AMD EPYC).", "Our DFT code, r²SCAN+rVV10 single point, 5 runs (10 atoms): from 9 s (32 k-points, spin-polarised) to 21 s (128 k-points, spin-polarised, light settings) on 4 vCPUs, summing to 70 s.", "Our DFT code, r²SCAN+rVV10 relaxation, 2 runs (10 atoms, 5 steps): 11 s (128 k-points) and 14 s (294 k-points) on 16 vCPUs (AMD EPYC).", "Our DFT code, r²SCAN+rVV10 single point with band energies (10 atoms, 192 k-points, bands at 104 k-points): 13 s on 16 vCPUs (AMD EPYC).", "Our DFT code, r²SCAN+rVV10 single point with density of states (10 atoms, 72 k-points, 576-point k-mesh for the density of states): 12 s on 16 vCPUs (AMD EPYC).", "Our DFT code, r²SCAN+rVV10+SOC single point with density of states (10 atoms, 72 k-points, 576-point k-mesh for the density of states): 21 s on 16 vCPUs (AMD EPYC).", "Together these used 24 vCPU-minutes."]}}